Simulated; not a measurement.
{"material": "amorphous Nd₀.₇Ti₀.₃O₁.₆₅ on GaN", "family": "amorphous insulators on GaN and silicon carbide", "design": {"channel": "GaN", "host": "Nd", "guest": "Ti", "share": 0.3, "nitrogen": 0}, "what": "one periodic stack of amorphous Nd₀.₇Ti₀.₃O₁.₆₅ and GaN(0001), with two interfaces", "formula": "Ga120Nd28Ti12H18N120O75", "method": "Quenched from the melt with the learned potential PET-MAD, and partly relaxed in r²SCAN (our DFT code) with the channel's inner planes held. The barriers use this stack's line-up, HSE06 edges for the channel, and dielectric-dependent PBE0 edges for the vibrating glass. The channel is two mirrored halves, whose backs are capped with hydrogen and face each other across a gap.", "check_against_measurements": {"summary": "Barriers for holes were compared with 18 photoemission values from three groups, mostly of simple oxides on GaN. A change of insulator within one group's values was 0.63 eV off, against 1.03 eV for predicting no change, but among the metal oxides alone it was hardly better than predicting no change. Barriers for electrons failed the same check (1.6 eV off, no better than no change), and oxynitrides, the interface's own dipole and the other properties are unchecked.", "properties": {"barrier for holes": {"bar": "missed, with an error in a change of 0.63 eV, where 0.5 was allowed and predicting no change gives 1.03", "least_change_taken_as_resolved": "0.65 eV"}}, "failed": {"barrier for electrons": "an error in a change of 1.63 eV, against a bar of 0.50 and 1.60 for predicting no change"}}, "known_limit": "Against 12 measured cases on GaN and SiC, ten of this method's conduction edges were within about 0.8 eV, as often high as low. MgO's was about 3 eV too low, and that of an oxide of Al and Ti 1.5 eV too high. So a change in the barrier for electrons between insulators was no better than predicting none. Where our DFT code holds a lanthanide's 4f shell in the core, it uses pslibrary's PAW files with an added f projector. That projector was set by agreement with VASP, so a repeat in VASP isn't wholly independent.", "caveats": ["The learned potential treated Nd as La. DFT has Nd with its 4f shell in the core, so the edges leave out any 4f levels.", "By our own rule, a cell is partly crystallised if its cations' strongest Bragg peak is over half a perfect crystal's. Glassy ones have 0.15 to 0.4 of it, and some lie between.", "The hybrid's gaps of these glasses can miss those of real films by about 2 eV either way. Silica's is 9.9 eV against a measured 8.9 (Afanas'ev and Stesmans, 2000), and MgO's barriers on GaN are 2.3 eV for holes and 0.1 for electrons, against a measured 1.2 and 2.8 (Supardan and colleagues, 2019)."], "quench_ps": 13.8, "partly_crystallised": false, "strongest_bragg_peak_of_the_cations": 0.279, "barriers_ev": {"electrons": 1.6, "holes": 0.536}, "r2scan_gap_at_one_k_point_ev": 2.124, "largest_force_left_ev_angstrom": 0.405, "structure_from_learned_potential": {"lattice_angstrom": [[9.567, 5.524, 0.0], [-9.567, 5.524, 0.0], [0.0, 0.0, 48.011]], "sites_fractional": [["Ga", 0.0035, 0.5049, 0.5737], ["Ga", 0.1593, 0.8309, 0.5854], ["Ga", 0.9958, 0.0001, 0.5858], ["Ga", 0.1736, 0.3439, 0.5865], ["Ga", 0.3363, 0.6762, 0.584], ["Ga", 0.3303, 0.1637, 0.5862], ["Ga", 0.5038, 0.4938, 0.5847], ["Ga", 0.6613, 0.8327, 0.5862], ["Ga", 0.4998, 0.0024, 0.5852], ["Ga", 0.6772, 0.3356, 0.5852], ["Ga", 0.8352, 0.6718, 0.5771], ["Ga", 0.8352, 0.1687, 0.5856], ["N", 0.1692, 0.6716, 0.5693], ["N", 0.3283, 0.997, 0.5719], ["N", 0.1645, 0.1705, 0.5729], ["N", 0.3401, 0.5063, 0.5718], ["N", 0.502, 0.8387, 0.5703], ["N", 0.5035, 0.3277, 0.5716], ["N", 0.6659, 0.6673, 0.5714], ["N", 0.8301, 0.9992, 0.572], ["N", 0.6701, 0.168, 0.5711], ["N", 0.8354, 0.5052, 0.5692], ["N", 0.9996, 0.8386, 0.5699], ["N", 0.0027, 0.3359, 0.5711], ["Ga", 0.1705, 0.6706, 0.5287], ["Ga", 0.3336, 0.0003, 0.5311], ["Ga", 0.1668, 0.1671, 0.5314], ["Ga", 0.334, 0.5007, 0.5309], ["Ga", 0.5009, 0.8349, 0.5303], ["Ga", 0.4998, 0.3317, 0.5308], ["Ga", 0.6642, 0.6671, 0.5298], ["Ga", 0.8325, 0.9992, 0.5311], ["Ga", 0.6667, 0.166, 0.5307], ["Ga", 0.8307, 0.4989, 0.5279], ["Ga", 0.0022, 0.8362, 0.5293], ["Ga", 0.0003, 0.3299, 0.5294], ["N", 0.0, 0.5, 0.517], ["N", 0.1667, 0.8333, 0.517], ["N", 0.0, 0.0, 0.517], ["N", 0.1667, 0.3333, 0.517], ["N", 0.3333, 0.6667, 0.517], ["N", 0.3333, 0.1667, 0.517], ["N", 0.5, 0.5, 0.517], ["N", 0.6667, 0.8333, 0.517], ["N", 0.5, 0.0, 0.517], ["N", 0.6667, 0.3333, 0.517], ["N", 0.8333, 0.6667, 0.517], ["N", 0.8333, 0.1667, 0.517], ["Ga", 0.0, 0.5, 0.4762], ["Ga", 0.1667, 0.8333, 0.4762], ["Ga", 0.0, 0.0, 0.4762], ["Ga", 0.1667, 0.3333, 0.4762], ["Ga", 0.3333, 0.6667, 0.4762], ["Ga", 0.3333, 0.1667, 0.4762], ["Ga", 0.5, 0.5, 0.4762], ["Ga", 0.6667, 0.8333, 0.4762], ["Ga", 0.5, 0.0, 0.4762], ["Ga", 0.6667, 0.3333, 0.4762], ["Ga", 0.8333, 0.6667, 0.4762], ["Ga", 0.8333, 0.1667, 0.4762], ["N", 0.1667, 0.6667, 0.4629], ["N", 0.3333, 1.0, 0.4629], ["N", 0.1667, 0.1667, 0.4629], ["N", 0.3333, 0.5, 0.4629], ["N", 0.5, 0.8333, 0.4629], ["N", 0.5, 0.3333, 0.4629], ["N", 0.6667, 0.6667, 0.4629], ["N", 0.8333, 1.0, 0.4629], ["N", 0.6667, 0.1667, 0.4629], ["N", 0.8333, 0.5, 0.4629], ["N", 0.0, 0.8333, 0.4629], ["N", 1.0, 0.3333, 0.4629], ["Ga", 0.1667, 0.6667, 0.4221], ["Ga", 0.3333, 1.0, 0.4221], ["Ga", 0.1667, 0.1667, 0.4221], ["Ga", 0.3333, 0.5, 0.4221], ["Ga", 0.5, 0.8333, 0.4221], ["Ga", 0.5, 0.3333, 0.4221], ["Ga", 0.6667, 0.6667, 0.4221], ["Ga", 0.8333, 1.0, 0.4221], ["Ga", 0.6667, 0.1667, 0.4221], ["Ga", 0.8333, 0.5, 0.4221], ["Ga", 0.0, 0.8333, 0.4221], ["Ga", 1.0, 0.3333, 0.4221], ["N", 0.0, 0.5, 0.4088], ["N", 0.1667, 0.8333, 0.4088], ["N", 0.0, 0.0, 0.4088], ["N", 0.1667, 0.3333, 0.4088], ["N", 0.3333, 0.6667, 0.4088], ["N", 0.3333, 0.1667, 0.4088], ["N", 0.5, 0.5, 0.4088], ["N", 0.6667, 0.8333, 0.4088], ["N", 0.5, 0.0, 0.4088], ["N", 0.6667, 0.3333, 0.4088], ["N", 0.8333, 0.6667, 0.4088], ["N", 0.8333, 0.1667, 0.4088], ["Ga", 0.0, 0.5, 0.368], ["Ga", 0.1667, 0.8333, 0.368], ["Ga", 0.0, 0.0, 0.368], ["Ga", 0.1667, 0.3333, 0.368], ["Ga", 0.3333, 0.6667, 0.368], ["Ga", 0.3333, 0.1667, 0.368], ["Ga", 0.5, 0.5, 0.368], ["Ga", 0.6667, 0.8333, 0.368], ["Ga", 0.5, 0.0, 0.368], ["Ga", 0.6667, 0.3333, 0.368], ["Ga", 0.8333, 0.6667, 0.368], ["Ga", 0.8333, 0.1667, 0.368], ["N", 0.1667, 0.6667, 0.3547], ["N", 0.3333, 1.0, 0.3547], ["N", 0.1667, 0.1667, 0.3547], ["N", 0.3333, 0.5, 0.3547], ["N", 0.5, 0.8333, 0.3547], ["N", 0.5, 0.3333, 0.3547], ["N", 0.6667, 0.6667, 0.3547], ["N", 0.8333, 1.0, 0.3547], ["N", 0.6667, 0.1667, 0.3547], ["N", 0.8333, 0.5, 0.3547], ["N", 0.0, 0.8333, 0.3547], ["N", 1.0, 0.3333, 0.3547], ["H", 0.3333, 1.0, 0.3334], ["H", 0.1667, 0.1667, 0.3334], ["H", 0.3333, 0.5, 0.3334], ["H", 0.5, 0.8333, 0.3334], ["H", 0.6667, 0.6667, 0.3334], ["H", 0.6667, 0.1667, 0.3334], ["H", 0.8333, 0.5, 0.3334], ["H", 0.0, 0.8333, 0.3334], ["H", 1.0, 0.3333, 0.3334], ["Ga", 0.0008, 0.4929, 0.0005], ["Ga", 0.1646, 0.8283, 0.9976], ["Ga", 0.0017, 0.9991, 0.0007], ["Ga", 0.1655, 0.327, 0.0005], ["Ga", 0.3302, 0.6661, 1.0], ["Ga", 0.3291, 0.1626, 0.0019], ["Ga", 0.5019, 0.4968, 0.0084], ["Ga", 0.6656, 0.8261, 0.9975], ["Ga", 0.4958, 0.9907, 0.9996], ["Ga", 0.6689, 0.3311, 0.0013], ["Ga", 0.8373, 0.6624, 0.0005], ["Ga", 0.8319, 0.1605, 0.9998], ["N", 0.1638, 0.6628, 0.0132], ["N", 0.3312, 0.9957, 0.0128], ["N", 0.1657, 0.1645, 0.0148], ["N", 0.3329, 0.4979, 0.0124], ["N", 0.5011, 0.828, 0.0129], ["N", 0.4989, 0.3281, 0.0145], ["N", 0.6697, 0.6635, 0.0139], ["N", 0.8304, 0.993, 0.0124], ["N", 0.6637, 0.1593, 0.0125], ["N", 0.8359, 0.4957, 0.0141], ["N", 0.0025, 0.8325, 0.013], ["N", 0.9997, 0.3263, 0.014], ["Ga", 0.1658, 0.6667, 0.0539], ["Ga", 0.3327, 0.9983, 0.0538], ["Ga", 0.1661, 0.1663, 0.0549], ["Ga", 0.3312, 0.5, 0.0548], ["Ga", 0.5009, 0.833, 0.0537], ["Ga", 0.5, 0.3308, 0.0556], ["Ga", 0.6696, 0.6692, 0.055], ["Ga", 0.8329, 0.9991, 0.0536], ["Ga", 0.6664, 0.165, 0.0538], ["Ga", 0.8343, 0.4998, 0.0544], ["Ga", 0.0015, 0.8337, 0.0538], ["Ga", 0.9994, 0.3323, 0.0543], ["N", 0.0, 0.5, 0.0674], ["N", 0.1667, 0.8333, 0.0674], ["N", 0.0, 0.0, 0.0674], ["N", 0.1667, 0.3333, 0.0674], ["N", 0.3333, 0.6667, 0.0674], ["N", 0.3333, 0.1667, 0.0674], ["N", 0.5, 0.5, 0.0674], ["N", 0.6667, 0.8333, 0.0674], ["N", 0.5, 0.0, 0.0674], ["N", 0.6667, 0.3333, 0.0674], ["N", 0.8333, 0.6667, 0.0674], ["N", 0.8333, 0.1667, 0.0674], ["Ga", 0.0, 0.5, 0.1082], ["Ga", 0.1667, 0.8333, 0.1082], ["Ga", 0.0, 0.0, 0.1082], ["Ga", 0.1667, 0.3333, 0.1082], ["Ga", 0.3333, 0.6667, 0.1082], ["Ga", 0.3333, 0.1667, 0.1082], ["Ga", 0.5, 0.5, 0.1082], ["Ga", 0.6667, 0.8333, 0.1082], ["Ga", 0.5, 0.0, 0.1082], ["Ga", 0.6667, 0.3333, 0.1082], ["Ga", 0.8333, 0.6667, 0.1082], ["Ga", 0.8333, 0.1667, 0.1082], ["N", 0.1667, 0.6667, 0.1215], ["N", 0.3333, 1.0, 0.1215], ["N", 0.1667, 0.1667, 0.1215], ["N", 0.3333, 0.5, 0.1215], ["N", 0.5, 0.8333, 0.1215], ["N", 0.5, 0.3333, 0.1215], ["N", 0.6667, 0.6667, 0.1215], ["N", 0.8333, 1.0, 0.1215], ["N", 0.6667, 0.1667, 0.1215], ["N", 0.8333, 0.5, 0.1215], ["N", 0.0, 0.8333, 0.1215], ["N", 1.0, 0.3333, 0.1215], ["Ga", 0.1667, 0.6667, 0.1623], ["Ga", 0.3333, 1.0, 0.1623], ["Ga", 0.1667, 0.1667, 0.1623], ["Ga", 0.3333, 0.5, 0.1623], ["Ga", 0.5, 0.8333, 0.1623], ["Ga", 0.5, 0.3333, 0.1623], ["Ga", 0.6667, 0.6667, 0.1623], ["Ga", 0.8333, 1.0, 0.1623], ["Ga", 0.6667, 0.1667, 0.1623], ["Ga", 0.8333, 0.5, 0.1623], ["Ga", 0.0, 0.8333, 0.1623], ["Ga", 1.0, 0.3333, 0.1623], ["N", 0.0, 0.5, 0.1756], ["N", 0.1667, 0.8333, 0.1756], ["N", 0.0, 0.0, 0.1756], ["N", 0.1667, 0.3333, 0.1756], ["N", 0.3333, 0.6667, 0.1756], ["N", 0.3333, 0.1667, 0.1756], ["N", 0.5, 0.5, 0.1756], ["N", 0.6667, 0.8333, 0.1756], ["N", 0.5, 0.0, 0.1756], ["N", 0.6667, 0.3333, 0.1756], ["N", 0.8333, 0.6667, 0.1756], ["N", 0.8333, 0.1667, 0.1756], ["Ga", 0.0, 0.5, 0.2164], ["Ga", 0.1667, 0.8333, 0.2164], ["Ga", 0.0, 0.0, 0.2164], ["Ga", 0.1667, 0.3333, 0.2164], ["Ga", 0.3333, 0.6667, 0.2164], ["Ga", 0.3333, 0.1667, 0.2164], ["Ga", 0.5, 0.5, 0.2164], ["Ga", 0.6667, 0.8333, 0.2164], ["Ga", 0.5, 0.0, 0.2164], ["Ga", 0.6667, 0.3333, 0.2164], ["Ga", 0.8333, 0.6667, 0.2164], ["Ga", 0.8333, 0.1667, 0.2164], ["N", 0.1667, 0.6667, 0.2297], ["N", 0.3333, 1.0, 0.2297], ["N", 0.1667, 0.1667, 0.2297], ["N", 0.3333, 0.5, 0.2297], ["N", 0.5, 0.8333, 0.2297], ["N", 0.5, 0.3333, 0.2297], ["N", 0.6667, 0.6667, 0.2297], ["N", 0.8333, 1.0, 0.2297], ["N", 0.6667, 0.1667, 0.2297], ["N", 0.8333, 0.5, 0.2297], ["N", 0.0, 0.8333, 0.2297], ["N", 1.0, 0.3333, 0.2297], ["H", 0.3333, 1.0, 0.251], ["H", 0.1667, 0.1667, 0.251], ["H", 0.3333, 0.5, 0.251], ["H", 0.5, 0.8333, 0.251], ["H", 0.6667, 0.6667, 0.251], ["H", 0.6667, 0.1667, 0.251], ["H", 0.8333, 0.5, 0.251], ["H", 0.0, 0.8333, 0.251], ["H", 1.0, 0.3333, 0.251], ["O", 0.0577, 0.8462, 0.7658], ["O", 0.5466, 0.656, 0.7873], ["Nd", 0.1494, 0.1831, 0.652], ["O", 0.0001, 0.4567, 0.9625], ["Ti", 0.0562, 0.6789, 0.881], ["O", 0.0319, 0.2982, 0.6783], ["O", 0.4557, 0.7071, 0.8346], ["Nd", 0.4779, 0.1735, 0.8136], ["O", 0.5049, 0.0173, 0.6232], ["O", 0.8405, 0.9368, 0.8883], ["Ti", 0.0118, 0.0848, 0.886], ["O", 0.0881, 0.6705, 0.7236], ["O", 0.3204, 0.1802, 0.9636], ["O", 0.965, 0.3403, 0.7377], ["Nd", 0.7993, 0.7426, 0.7776], ["O", 0.7516, 0.0981, 0.7067], ["O", 0.3623, 0.4844, 0.8914], ["O", 0.2316, 0.095, 0.799], ["O", 0.4666, 0.9643, 0.9609], ["Nd", 0.7707, 0.2281, 0.8704], ["Nd", 0.1983, 0.0925, 0.7511], ["O", 0.9872, 0.2102, 0.8622], ["O", 0.6409, 0.5729, 0.9154], ["O", 0.082, 0.2275, 0.9147], ["Nd", 0.2592, 0.5995, 0.7064], ["O", 0.4001, 0.1355, 0.8616], ["Nd", 0.526, 0.4096, 0.8816], ["O", 0.0277, 0.0205, 0.9622], ["O", 0.8085, 0.9063, 0.6725], ["Nd", 0.2871, 0.8607, 0.651], ["O", 0.7809, 0.5178, 0.766], ["Ti", 0.5998, 0.3621, 0.757], ["O", 0.836, 0.961, 0.8086], ["O", 0.8377, 0.3809, 0.6849], ["Nd", 0.4113, 0.8584, 0.8686], ["O", 0.8476, 0.1672, 0.9608], ["Nd", 0.4684, 0.6179, 0.9327], ["O", 0.6565, 0.3042, 0.9018], ["O", 0.2833, 0.3847, 0.7323], ["Nd", 0.507, 0.0498, 0.7203], ["O", 0.3203, 0.1595, 0.6245], ["O", 0.0021, 0.528, 0.8576], ["O", 0.3235, 0.923, 0.7545], ["Nd", 0.7185, 0.8343, 0.8465], ["O", 0.1816, 0.8177, 0.9593], ["Nd", 0.1618, 0.43, 0.7709], ["O", 0.6416, 0.9919, 0.8584], ["O", 0.3832, 0.9302, 0.8185], ["Ti", 0.1578, 0.7544, 0.7564], ["O", 0.292, 0.6608, 0.7536], ["Ti", 0.1723, 0.1539, 0.9405], ["Ti", 0.8983, 0.2766, 0.7028], ["Nd", 0.0718, 0.1683, 0.818], ["O", 0.177, 0.85, 0.865], ["O", 0.4731, 0.5832, 0.6958], ["O", 0.6344, 0.216, 0.766], ["Ti", 0.9304, 0.8567, 0.6561], ["O", 0.9209, 0.6799, 0.9007], ["O", 0.6296, 0.8128, 0.624], ["Nd", 0.4978, 0.1651, 0.9367], ["O", 0.3317, 0.2076, 0.9098], ["O", 0.1198, 0.6598, 0.7908], ["Nd", 0.8806, 0.4868, 0.8099], ["O", 0.1807, 0.3781, 0.6244], ["O", 0.4497, 0.792, 0.9127], ["O", 0.1073, 0.7865, 0.6214], ["O", 0.0913, 0.0028, 0.9119], ["O", 0.3673, 0.3153, 0.6776], ["Nd", 0.8563, 0.6011, 0.7089], ["Nd", 0.433, 0.5976, 0.6442], ["O", 0.6229, 0.9294, 0.7532], ["Ti", 0.4587, 0.5548, 0.818], ["O", 0.1611, 0.6137, 0.6671], ["O", 0.1631, 0.3145, 0.9614], ["O", 0.6616, 0.3373, 0.9638], ["O", 0.3292, 0.7009, 0.6212], ["O", 0.426, 0.2242, 0.7337], ["Nd", 0.1492, 0.4398, 0.8809], ["O", 0.4907, 0.0938, 0.6761], ["Nd", 0.8548, 0.8169, 0.9323], ["O", 0.0533, 0.1687, 0.7686], ["Nd", 0.535, 0.2796, 0.648], ["O", 0.4459, 0.8257, 0.6926], ["O", 0.8573, 0.6742, 0.6645], ["Nd", 0.9858, 0.4354, 0.6429], ["O", 0.8109, 0.7697, 0.7306], ["Ti", 0.2595, 0.0447, 0.8862], ["O", 0.2719, 0.4143, 0.8152], ["O", 0.9798, 0.9761, 0.6239], ["Nd", 0.8199, 0.1404, 0.768], ["Nd", 0.8322, 0.4873, 0.9327], ["O", 0.5066, 0.3677, 0.7862], ["O", 0.663, 0.7888, 0.9604], ["Nd", 0.1362, 0.8659, 0.8167], ["Ti", 0.323, 0.8153, 0.9399], ["O", 0.1188, 0.0617, 0.8592], ["O", 0.1727, 0.6534, 0.9032], ["O", 0.0932, 0.9562, 0.674], ["O", 0.6138, 0.4644, 0.7219], ["Ti", 0.994, 0.3052, 0.9441], ["O", 0.898, 0.7089, 0.8183], ["O", 0.8619, 0.1851, 0.6236], ["O", 0.9383, 0.3515, 0.9111], ["O", 0.5859, 0.5546, 0.8412], ["Nd", 0.6586, 0.8228, 0.7109], ["Nd", 0.4494, 0.8161, 0.7857], ["O", 0.6945, 0.3078, 0.8352], ["O", 0.7379, 0.364, 0.6214], ["O", 0.3251, 0.673, 0.9615], ["O", 0.5156, 0.479, 0.6224], ["Ti", 0.4281, 0.4044, 0.7107], ["Nd", 0.6873, 0.0174, 0.6494], ["O", 0.9577, 0.316, 0.8005], ["O", 0.8569, 0.6625, 0.9632], ["O", 0.3389, 0.9611, 0.9088]]}, "structure_after_r2scan": {"lattice_angstrom": [[9.567, 5.524, 0.0], [-9.567, 5.524, 0.0], [0.0, 0.0, 48.011]], "sites_fractional": [["Ga", 0.0046, 0.5052, 0.5747], ["Ga", 0.1617, 0.8293, 0.5856], ["Ga", 0.996, 0.0019, 0.5864], ["Ga", 0.1683, 0.3402, 0.5863], ["Ga", 0.3396, 0.6708, 0.5857], ["Ga", 0.3297, 0.1641, 0.5866], ["Ga", 0.5018, 0.4943, 0.5852], ["Ga", 0.6659, 0.8365, 0.5864], ["Ga", 0.4979, 0.9986, 0.5848], ["Ga", 0.6737, 0.3339, 0.5861], ["Ga", 0.8344, 0.6705, 0.5785], ["Ga", 0.833, 0.1683, 0.5858], ["N", 0.1734, 0.6696, 0.5699], ["N", 0.3282, 0.9975, 0.5719], ["N", 0.1645, 0.1692, 0.5726], ["N", 0.3375, 0.5019, 0.5719], ["N", 0.5021, 0.8351, 0.5706], ["N", 0.5024, 0.3285, 0.5719], ["N", 0.6661, 0.6675, 0.5715], ["N", 0.8321, 0.0016, 0.5716], ["N", 0.6669, 0.1667, 0.5712], ["N", 0.8351, 0.5038, 0.5699], ["N", 1.0, 0.8378, 0.5709], ["N", 0.9995, 0.3346, 0.5704], ["Ga", 0.1713, 0.6703, 0.5294], ["Ga", 0.3335, 0.0007, 0.5313], ["Ga", 0.1668, 0.167, 0.5316], ["Ga", 0.3337, 0.5004, 0.5313], ["Ga", 0.5006, 0.834, 0.5307], ["Ga", 0.4997, 0.3318, 0.5313], ["Ga", 0.6644, 0.6672, 0.5303], ["Ga", 0.8328, 0.9997, 0.5312], ["Ga", 0.6664, 0.166, 0.531], ["Ga", 0.8307, 0.4989, 0.5286], ["Ga", 0.0019, 0.8362, 0.5301], ["Ga", 1.0, 0.3301, 0.5296], ["N", 0.0, 0.5, 0.517], ["N", 0.1667, 0.8333, 0.517], ["N", 0.0, 0.0, 0.517], ["N", 0.1667, 0.3333, 0.517], ["N", 0.3333, 0.6667, 0.517], ["N", 0.3333, 0.1667, 0.517], ["N", 0.5, 0.5, 0.517], ["N", 0.6667, 0.8333, 0.517], ["N", 0.5, 0.0, 0.517], ["N", 0.6667, 0.3333, 0.517], ["N", 0.8333, 0.6667, 0.517], ["N", 0.8333, 0.1667, 0.517], ["Ga", 0.0, 0.5, 0.4762], ["Ga", 0.1667, 0.8333, 0.4762], ["Ga", 0.0, 0.0, 0.4762], ["Ga", 0.1667, 0.3333, 0.4762], ["Ga", 0.3333, 0.6667, 0.4762], ["Ga", 0.3333, 0.1667, 0.4762], ["Ga", 0.5, 0.5, 0.4762], ["Ga", 0.6667, 0.8333, 0.4762], ["Ga", 0.5, 0.0, 0.4762], ["Ga", 0.6667, 0.3333, 0.4762], ["Ga", 0.8333, 0.6667, 0.4762], ["Ga", 0.8333, 0.1667, 0.4762], ["N", 0.1667, 0.6667, 0.4629], ["N", 0.3333, 1.0, 0.4629], ["N", 0.1667, 0.1667, 0.4629], ["N", 0.3333, 0.5, 0.4629], ["N", 0.5, 0.8333, 0.4629], ["N", 0.5, 0.3333, 0.4629], ["N", 0.6667, 0.6667, 0.4629], ["N", 0.8333, 1.0, 0.4629], ["N", 0.6667, 0.1667, 0.4629], ["N", 0.8333, 0.5, 0.4629], ["N", 0.0, 0.8333, 0.4629], ["N", 1.0, 0.3333, 0.4629], ["Ga", 0.1667, 0.6667, 0.4221], ["Ga", 0.3333, 1.0, 0.4221], ["Ga", 0.1667, 0.1667, 0.4221], ["Ga", 0.3333, 0.5, 0.4221], ["Ga", 0.5, 0.8333, 0.4221], ["Ga", 0.5, 0.3333, 0.4221], ["Ga", 0.6667, 0.6667, 0.4221], ["Ga", 0.8333, 1.0, 0.4221], ["Ga", 0.6667, 0.1667, 0.4221], ["Ga", 0.8333, 0.5, 0.4221], ["Ga", 0.0, 0.8333, 0.4221], ["Ga", 1.0, 0.3333, 0.4221], ["N", 0.0, 0.5, 0.4088], ["N", 0.1667, 0.8333, 0.4088], ["N", 0.0, 0.0, 0.4088], ["N", 0.1667, 0.3333, 0.4088], ["N", 0.3333, 0.6667, 0.4088], ["N", 0.3333, 0.1667, 0.4088], ["N", 0.5, 0.5, 0.4088], ["N", 0.6667, 0.8333, 0.4088], ["N", 0.5, 0.0, 0.4088], ["N", 0.6667, 0.3333, 0.4088], ["N", 0.8333, 0.6667, 0.4088], ["N", 0.8333, 0.1667, 0.4088], ["Ga", 0.0, 0.5, 0.368], ["Ga", 0.1667, 0.8333, 0.368], ["Ga", 0.0, 0.0, 0.368], ["Ga", 0.1667, 0.3333, 0.368], ["Ga", 0.3333, 0.6667, 0.368], ["Ga", 0.3333, 0.1667, 0.368], ["Ga", 0.5, 0.5, 0.368], ["Ga", 0.6667, 0.8333, 0.368], ["Ga", 0.5, 0.0, 0.368], ["Ga", 0.6667, 0.3333, 0.368], ["Ga", 0.8333, 0.6667, 0.368], ["Ga", 0.8333, 0.1667, 0.368], ["N", 0.1667, 0.6667, 0.3547], ["N", 0.3333, 1.0, 0.3547], ["N", 0.1667, 0.1667, 0.3547], ["N", 0.3333, 0.5, 0.3547], ["N", 0.5, 0.8333, 0.3547], ["N", 0.5, 0.3333, 0.3547], ["N", 0.6667, 0.6667, 0.3547], ["N", 0.8333, 1.0, 0.3547], ["N", 0.6667, 0.1667, 0.3547], ["N", 0.8333, 0.5, 0.3547], ["N", 0.0, 0.8333, 0.3547], ["N", 1.0, 0.3333, 0.3547], ["H", 0.3333, 1.0, 0.3334], ["H", 0.1667, 0.1667, 0.3334], ["H", 0.3333, 0.5, 0.3334], ["H", 0.5, 0.8333, 0.3334], ["H", 0.6667, 0.6667, 0.3334], ["H", 0.6667, 0.1667, 0.3334], ["H", 0.8333, 0.5, 0.3334], ["H", 0.0, 0.8333, 0.3334], ["H", 1.0, 0.3333, 0.3334], ["Ga", 0.0004, 0.4962, 0.0], ["Ga", 0.1656, 0.8307, 0.9977], ["Ga", 0.0013, 0.0007, 0.0001], ["Ga", 0.1646, 0.3292, 0.0001], ["Ga", 0.332, 0.6698, 0.9984], ["Ga", 0.3283, 0.1647, 0.0013], ["Ga", 0.5021, 0.4991, 0.0074], ["Ga", 0.6673, 0.8296, 0.9965], ["Ga", 0.4981, 0.9973, 0.9994], ["Ga", 0.6678, 0.3332, 0.0008], ["Ga", 0.8374, 0.6647, 1.0], ["Ga", 0.8328, 0.164, 0.999], ["N", 0.1656, 0.6647, 0.0129], ["N", 0.3322, 0.9989, 0.013], ["N", 0.1651, 0.1666, 0.0146], ["N", 0.333, 0.5007, 0.0121], ["N", 0.5022, 0.8321, 0.0122], ["N", 0.4981, 0.3302, 0.0144], ["N", 0.6697, 0.666, 0.0136], ["N", 0.8311, 0.9964, 0.0122], ["N", 0.6659, 0.1635, 0.0127], ["N", 0.8352, 0.4976, 0.014], ["N", 0.0031, 0.8347, 0.013], ["N", 0.9997, 0.3295, 0.0137], ["Ga", 0.1662, 0.6668, 0.0535], ["Ga", 0.3328, 0.9989, 0.0536], ["Ga", 0.1659, 0.1664, 0.0545], ["Ga", 0.331, 0.5004, 0.0543], ["Ga", 0.501, 0.8335, 0.0531], ["Ga", 0.4998, 0.3312, 0.0551], ["Ga", 0.6696, 0.6694, 0.0545], ["Ga", 0.8328, 0.9996, 0.0531], ["Ga", 0.6667, 0.1656, 0.0535], ["Ga", 0.8342, 0.5, 0.0541], ["Ga", 0.0015, 0.8341, 0.0535], ["Ga", 0.9993, 0.3326, 0.0539], ["N", 0.0, 0.5, 0.0674], ["N", 0.1667, 0.8333, 0.0674], ["N", 0.0, 0.0, 0.0674], ["N", 0.1667, 0.3333, 0.0674], ["N", 0.3333, 0.6667, 0.0674], ["N", 0.3333, 0.1667, 0.0674], ["N", 0.5, 0.5, 0.0674], ["N", 0.6667, 0.8333, 0.0674], ["N", 0.5, 0.0, 0.0674], ["N", 0.6667, 0.3333, 0.0674], ["N", 0.8333, 0.6667, 0.0674], ["N", 0.8333, 0.1667, 0.0674], ["Ga", 0.0, 0.5, 0.1082], ["Ga", 0.1667, 0.8333, 0.1082], ["Ga", 0.0, 0.0, 0.1082], ["Ga", 0.1667, 0.3333, 0.1082], ["Ga", 0.3333, 0.6667, 0.1082], ["Ga", 0.3333, 0.1667, 0.1082], ["Ga", 0.5, 0.5, 0.1082], ["Ga", 0.6667, 0.8333, 0.1082], ["Ga", 0.5, 0.0, 0.1082], ["Ga", 0.6667, 0.3333, 0.1082], ["Ga", 0.8333, 0.6667, 0.1082], ["Ga", 0.8333, 0.1667, 0.1082], ["N", 0.1667, 0.6667, 0.1215], ["N", 0.3333, 1.0, 0.1215], ["N", 0.1667, 0.1667, 0.1215], ["N", 0.3333, 0.5, 0.1215], ["N", 0.5, 0.8333, 0.1215], ["N", 0.5, 0.3333, 0.1215], ["N", 0.6667, 0.6667, 0.1215], ["N", 0.8333, 1.0, 0.1215], ["N", 0.6667, 0.1667, 0.1215], ["N", 0.8333, 0.5, 0.1215], ["N", 0.0, 0.8333, 0.1215], ["N", 1.0, 0.3333, 0.1215], ["Ga", 0.1667, 0.6667, 0.1623], ["Ga", 0.3333, 1.0, 0.1623], ["Ga", 0.1667, 0.1667, 0.1623], ["Ga", 0.3333, 0.5, 0.1623], ["Ga", 0.5, 0.8333, 0.1623], ["Ga", 0.5, 0.3333, 0.1623], ["Ga", 0.6667, 0.6667, 0.1623], ["Ga", 0.8333, 1.0, 0.1623], ["Ga", 0.6667, 0.1667, 0.1623], ["Ga", 0.8333, 0.5, 0.1623], ["Ga", 0.0, 0.8333, 0.1623], ["Ga", 1.0, 0.3333, 0.1623], ["N", 0.0, 0.5, 0.1756], ["N", 0.1667, 0.8333, 0.1756], ["N", 0.0, 0.0, 0.1756], ["N", 0.1667, 0.3333, 0.1756], ["N", 0.3333, 0.6667, 0.1756], ["N", 0.3333, 0.1667, 0.1756], ["N", 0.5, 0.5, 0.1756], ["N", 0.6667, 0.8333, 0.1756], ["N", 0.5, 0.0, 0.1756], ["N", 0.6667, 0.3333, 0.1756], ["N", 0.8333, 0.6667, 0.1756], ["N", 0.8333, 0.1667, 0.1756], ["Ga", 0.0, 0.5, 0.2164], ["Ga", 0.1667, 0.8333, 0.2164], ["Ga", 0.0, 0.0, 0.2164], ["Ga", 0.1667, 0.3333, 0.2164], ["Ga", 0.3333, 0.6667, 0.2164], ["Ga", 0.3333, 0.1667, 0.2164], ["Ga", 0.5, 0.5, 0.2164], ["Ga", 0.6667, 0.8333, 0.2164], ["Ga", 0.5, 0.0, 0.2164], ["Ga", 0.6667, 0.3333, 0.2164], ["Ga", 0.8333, 0.6667, 0.2164], ["Ga", 0.8333, 0.1667, 0.2164], ["N", 0.1667, 0.6667, 0.2297], ["N", 0.3333, 1.0, 0.2297], ["N", 0.1667, 0.1667, 0.2297], ["N", 0.3333, 0.5, 0.2297], ["N", 0.5, 0.8333, 0.2297], ["N", 0.5, 0.3333, 0.2297], ["N", 0.6667, 0.6667, 0.2297], ["N", 0.8333, 1.0, 0.2297], ["N", 0.6667, 0.1667, 0.2297], ["N", 0.8333, 0.5, 0.2297], ["N", 0.0, 0.8333, 0.2297], ["N", 1.0, 0.3333, 0.2297], ["H", 0.3333, 1.0, 0.251], ["H", 0.1667, 0.1667, 0.251], ["H", 0.3333, 0.5, 0.251], ["H", 0.5, 0.8333, 0.251], ["H", 0.6667, 0.6667, 0.251], ["H", 0.6667, 0.1667, 0.251], ["H", 0.8333, 0.5, 0.251], ["H", 0.0, 0.8333, 0.251], ["H", 1.0, 0.3333, 0.251], ["O", 0.0556, 0.8692, 0.7669], ["O", 0.5223, 0.6618, 0.7911], ["Nd", 0.1513, 0.1934, 0.6525], ["O", 0.996, 0.4652, 0.9621], ["Ti", 0.0519, 0.6765, 0.8787], ["O", 0.0095, 0.2855, 0.6772], ["O", 0.4429, 0.7379, 0.8377], ["Nd", 0.4618, 0.1795, 0.8166], ["O", 0.4906, 0.9938, 0.6225], ["O", 0.8283, 0.9312, 0.8888], ["Ti", 0.9952, 0.0901, 0.8864], ["O", 0.0731, 0.688, 0.7236], ["O", 0.3153, 0.1827, 0.9634], ["O", 0.9844, 0.3662, 0.7369], ["Nd", 0.7832, 0.7494, 0.7811], ["O", 0.7515, 0.1217, 0.7124], ["O", 0.3605, 0.4924, 0.8928], ["O", 0.2166, 0.1036, 0.8056], ["O", 0.4767, 0.9877, 0.9606], ["Nd", 0.7694, 0.2584, 0.8695], ["Nd", 0.2227, 0.1261, 0.7578], ["O", 0.9648, 0.2102, 0.8626], ["O", 0.6489, 0.5908, 0.9146], ["O", 0.0747, 0.2355, 0.9143], ["Nd", 0.261, 0.6065, 0.7085], ["O", 0.3921, 0.1387, 0.8632], ["Nd", 0.5243, 0.4265, 0.8823], ["O", 0.0215, 0.0195, 0.9619], ["O", 0.7548, 0.9119, 0.6748], ["Nd", 0.2945, 0.8341, 0.6503], ["O", 0.7412, 0.517, 0.7724], ["Ti", 0.591, 0.3628, 0.7551], ["O", 0.8293, 0.9675, 0.8096], ["O", 0.8475, 0.4071, 0.6853], ["Nd", 0.3993, 0.8855, 0.8685], ["O", 0.8472, 0.1759, 0.9603], ["Nd", 0.4807, 0.6503, 0.9289], ["O", 0.6492, 0.3173, 0.9021], ["O", 0.2859, 0.4008, 0.7327], ["Nd", 0.5039, 0.0631, 0.7206], ["O", 0.3207, 0.1671, 0.6249], ["O", 0.9778, 0.5178, 0.8565], ["O", 0.3209, 0.9394, 0.7549], ["Nd", 0.6996, 0.864, 0.8481], ["O", 0.1902, 0.8255, 0.9601], ["Nd", 0.155, 0.4412, 0.7731], ["O", 0.6349, 0.0236, 0.8597], ["O", 0.3753, 0.9456, 0.8182], ["Ti", 0.1484, 0.7723, 0.756], ["O", 0.2799, 0.6695, 0.7544], ["Ti", 0.1651, 0.1598, 0.9404], ["Ti", 0.8979, 0.2963, 0.7036], ["Nd", 0.0513, 0.1712, 0.8187], ["O", 0.1615, 0.8565, 0.8644], ["O", 0.4768, 0.6028, 0.6983], ["O", 0.6435, 0.2299, 0.7589], ["Ti", 0.8881, 0.8808, 0.6572], ["O", 0.9385, 0.6816, 0.9043], ["O", 0.6607, 0.8315, 0.6243], ["Nd", 0.4867, 0.1762, 0.935], ["O", 0.3228, 0.2159, 0.91], ["O", 0.1094, 0.6742, 0.7906], ["Nd", 0.8721, 0.4975, 0.8097], ["O", 0.149, 0.3593, 0.6234], ["O", 0.458, 0.8237, 0.9119], ["O", 0.117, 0.7708, 0.621], ["O", 0.0804, 0.0095, 0.9122], ["O", 0.3701, 0.3424, 0.6756], ["Nd", 0.8491, 0.6291, 0.7077], ["Nd", 0.4939, 0.6355, 0.6483], ["O", 0.6141, 0.9426, 0.756], ["Ti", 0.4377, 0.5803, 0.8237], ["O", 0.1634, 0.6087, 0.668], ["O", 0.1559, 0.3162, 0.9613], ["O", 0.6514, 0.3368, 0.9636], ["O", 0.3504, 0.6871, 0.6235], ["O", 0.4169, 0.2299, 0.7266], ["Nd", 0.1479, 0.441, 0.8781], ["O", 0.5237, 0.1139, 0.6744], ["Nd", 0.8594, 0.8161, 0.9312], ["O", 0.0597, 0.1906, 0.7701], ["Nd", 0.5254, 0.2893, 0.6491], ["O", 0.4322, 0.8353, 0.6953], ["O", 0.8204, 0.6979, 0.665], ["Nd", 0.9871, 0.4294, 0.6439], ["O", 0.7889, 0.7687, 0.734], ["Ti", 0.2435, 0.0526, 0.8864], ["O", 0.2504, 0.4327, 0.8219], ["O", 0.9805, 0.9921, 0.6244], ["Nd", 0.8217, 0.1584, 0.7646], ["Nd", 0.8238, 0.4864, 0.933], ["O", 0.4495, 0.3109, 0.7795], ["O", 0.6709, 0.7961, 0.9596], ["Nd", 0.124, 0.8707, 0.8162], ["Ti", 0.3383, 0.8404, 0.94], ["O", 0.1134, 0.0806, 0.8608], ["O", 0.1928, 0.6593, 0.8929], ["O", 0.04, 0.9798, 0.6775], ["O", 0.6161, 0.4717, 0.7213], ["Ti", 0.9913, 0.315, 0.9429], ["O", 0.891, 0.7145, 0.8189], ["O", 0.8472, 0.1907, 0.6233], ["O", 0.9387, 0.3682, 0.9103], ["O", 0.572, 0.5804, 0.8446], ["Nd", 0.642, 0.8329, 0.7158], ["Nd", 0.4336, 0.8269, 0.7856], ["O", 0.6796, 0.3302, 0.835], ["O", 0.7225, 0.3624, 0.6228], ["O", 0.3386, 0.6858, 0.9602], ["O", 0.5175, 0.4854, 0.6228], ["Ti", 0.4244, 0.409, 0.711], ["Nd", 0.6759, 0.0452, 0.6514], ["O", 0.9449, 0.3271, 0.7989], ["O", 0.8582, 0.6638, 0.963], ["O", 0.3243, 0.9662, 0.9102]]}, "definitions": "The barrier for holes is the channel's valence edge less the insulator's, and that for electrons is the insulator's conduction edge less the channel's. By our own rule, the glass's valence edge passes over one filled level for every 20 anions, which in oxides usually puts it 0.2 to 0.7 eV under the highest, and with nitrogen can put it further. Its conduction edge passes over up to as many empty levels that are spread over fewer than ten atoms.", "run_times": ["r²SCAN and HSE06 on the channel's crystal in our DFT code (4 atoms): 11 s on 16 vCPUs (Intel Xeon).", "melt, quench and vibrations of the glass with PET-MAD, 6 runs (98 atoms): 2,067 to 2,386 s each on 4 vCPUs (AMD EPYC).", "r²SCAN relaxation of the glass in our DFT code, 6 runs (98 atoms): 191 to 723 s each on 16 vCPUs (AMD EPYC, Intel Xeon).", "levels of the glass in our DFT code, once with HSE06 and twice with dielectric-dependent PBE0, 6 runs (98 atoms): 285 to 993 s each on 16 vCPUs (AMD EPYC, Intel Xeon).", "melt and quench of the insulator on the channel with PET-MAD, 10 runs (283 atoms): 814 to 1,801 s each on 16 vCPUs (AMD EPYC, Intel Xeon).", "r²SCAN relaxation of the stack in our DFT code, 10 runs (373 atoms): 473 to 1,385 s each on 16 vCPUs (AMD EPYC, Intel Xeon)."]}